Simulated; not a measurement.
{"formula": "Ba2InSbSe5", "space_group": "Cmc2_1", "property": "relaxed structure and ground state", "method": {"name": "RPBE", "program": "dft", "in_general": "The crystal is relaxed with density functional theory in a plane-wave PAW code, using RPBE, a GGA functional, with spin. DFT starts from a learned potential's guess (PET-MAD or PET-OMat) where that lies near the starting structure, and from the starting structure too where the guess goes far. A few collinear magnetic orders are tried wherever a moment survives, and the relaxation keeps the starting symmetry unless such an order lowers it. All this is at 0 K, for perfectly ordered crystals, without zero-point energy, spin–orbit coupling, a Hubbard U or long-range dispersion forces."}, "structure": {"cell": {"a": 4.389, "b": 19.674, "c": 13.578}, "sites": [["Ba", "4a", 0, 0.1138, 0], ["Ba", "4a", 0, 0.1279, 0.376], ["In", "4a", 0, 0.438, 0.239], ["Sb", "4a", 0, 0.2177, 0.6609], ["Se", "4a", 0, 0.0451, 0.6289], ["Se", "4a", 0, 0.2819, 0.0204], ["Se", "4a", 0, 0.311, 0.3127], ["Se", "4a", 0, 0.3519, 0.6845], ["Se", "4a", 0, 0.4981, 0.9068]], "relaxed_in": "RPBE", "starting_structure": "a measured one from the Crystallography Open Database", "before_relaxation": {"space_group": "Cmc2_1", "cell": {"a": 4.305, "b": 18.968, "c": 13.034}, "sites": [["Ba", "4a", 0, 0.1133, 0], ["Ba", "4a", 0, 0.128, 0.3789], ["In", "4a", 0, 0.4389, 0.238], ["Sb", "4a", 0, 0.2205, 0.6642], ["Se", "4a", 0, 0.0442, 0.6281], ["Se", "4a", 0, 0.2834, 0.0225], ["Se", "4a", 0, 0.3099, 0.3173], ["Se", "4a", 0, 0.3561, 0.6868], ["Se", "4a", 0, 0.4982, 0.9101]]}}, "values": {"volume_Å3_per_atom": 32.57, "density_g_per_cm3": 5.13, "formation_energy_eV_per_atom": -1.138, "band_gap_eV": 0.89, "least_direct_gap_eV": 1.28, "magnetic_order": "none"}, "measured": ["Measured at 153 K: a = 4.305 Å, b = 18.968 Å and c = 13.034 Å (Hao et al., Journal of Solid State Chemistry, 2012; COD 1562734). The relaxed volume is 10.2% larger. In the measured cell, the relaxed fractional coordinates put every atom within 0.08 Å of its measured place."], "notes_on_the_results": {"notes": ["Relaxed Ba₂InSbSe₅: space group Cmc2_1, 18 atoms in the primitive cell, 32.57 Å³ per atom, 5.13 g/cm³", "Neighbours: Ba1 and Ba2 have 8 Se at 3.32 to 3.80 Å. In has 4 Se (1 at 2.60, 2 at 2.68 and 1 at 2.69 Å) [InSe₄ tetrahedron, angles 97 to 115°]. Sb has 6 Se at 2.66 to 3.42 Å. Se1 has 2 In at 2.68 Å (110° apart), 1 Sb at 3.42 Å and 2 Ba at 3.58 and 3.80 Å. Se2 has 2 Sb at 2.91 Å (98° apart) and 3 Ba (1 at 3.32 and 2 at 3.44 Å). Se3 has 1 In at 2.69 Å, 2 Sb at 3.06 Å and 3 Ba (2 at 3.67 and 1 at 3.70 Å). Se4 has 1 Sb at 2.66 Å and 4 Ba (2 at 3.40 and 2 at 3.43 Å). Se5 has 1 In at 2.60 Å and 4 Ba (2 at 3.34 and 2 at 3.41 Å). The shortest In–Sb distance is 3.91 Å.", "Formation energy: −1.138 eV per atom, from bcc Ba (space group Im-3m), tetragonal In (space group I4/mmm), rhombohedral Sb (space group R-3m) and trigonal Se (space group P3_121).", "Magnetism: no moments survive from a start with parallel spins.", "Band gap (RPBE): 0.89 eV, indirect, from a point near k = (0.27, 0.97, 0) to Γ. The least direct gap is 1.28 eV, at Γ. Here k is in the reciprocal axes of the conventional cell."]}, "run_times": {"this_calculation": ["RPBE single point, 2 runs (18 atoms): 25 s (20 k-points, spin-polarised) and 53 s (80 k-points) on 4 vCPUs.", "RPBE relaxation (18 atoms, 20 k-points, 8 steps): 93 s on 4 vCPUs (Intel Xeon).", "RPBE relaxation (18 atoms, 40 k-points, 2 steps): 9 s on 16 vCPUs (AMD EPYC).", "RPBE single point with band energies (18 atoms, 80 k-points, bands at 51 k-points): 24 s on 16 vCPUs (AMD EPYC).", "RPBE single point with band energies, 2 runs (18 atoms, 80 k-points): 80 s (bands at 15 k-points) and 1.9 min (bands at 11 k-points) on 4 vCPUs.", "Together these used 33 vCPU-minutes."]}}